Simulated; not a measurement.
{"series": "Ba on C's site in different crystals", "what_changes": "the host, in order of its band gap", "about": "These values are gathered from the members' own records, and the series may have further members that aren't given here. A pair of members is compared in the methods that have both. The methods disagree on it if two put it in opposite orders, each by more than any stated margin, and it's otherwise too close to tell if one is within that margin. Signs are counted likewise. A percentage is null where the mean size is within the margin. Agreement between methods doesn't show that they're right.", "quantities": [{"quantity": "the acceptor level, at which it turns negative, in eV above the valence-band top", "methods_and_checks": ["Each member is one guest atom in a supercell at one k-point, corrected for the cell's size, and usually by a larger cell in r²SCAN, which in narrow gaps has four. With VASP its structures were searched for in PBEsol and relaxed in r²SCAN, with rVV10 where that is named. The hybrids HSE06 and DD-RSH-CAM, in our DFT code, start mainly from those and from each other's, and r²SCAN's levels are set against HSE06's band edges, so the three aren't independent. Spin–orbit coupling is left out. Where an element has several sites, members may be on different ones. A value that isn't settled is left out, and the members' own records have further doubts. On 104 measured levels r²SCAN was 14% of the gap off on average, which passed our mark. It missed on 3d metals on a site and in Ge. On 105 measured levels HSE06 was 13% of the gap off on average, which passed our mark. It missed on 3d metals on a site, on interstitials and in Ge. On 98 measured levels DD-RSH-CAM was 16% of the gap off on average, which passed our mark. It missed on 3d metals on a site, on interstitials, in Ge, on single acceptors, on interstitial hydrogen and on 3d metals. The tests of the method as it's run here weren't blind: the calculation, and our rules for which values count, were refined after results on those cases had been seen, though nothing was fitted to them. In earlier blind tests against measurement, all three passed our mark on hydrogen and missed it on single donors, and r²SCAN passed it on 3d metals and missed it on single acceptors. A level in the gap is never negative, so the tally of signs says nothing here."], "members": [{"member": "SiC (F-43m)", "note": "None is counted, though there may be one, in r²SCAN and HSE06. It isn't settled in DD-RSH-CAM."}, {"member": "SiC (P6_3mc)", "r²SCAN": 2.45, "HSE06": 2.33, "DD-RSH-CAM": 2.48}, {"member": "C (Fd-3m)", "note": "HSE06 isn't given the part of the larger supercell's change that it has already gained.", "r²SCAN": 3.63, "HSE06": 3.59, "DD-RSH-CAM": 3.74}], "agreement": {"margin": 0.05, "all methods": {"on_each_member's_sign": {"agree": 2, "disagree": 0}, "on_each_pair's_order": {"agree": 1, "disagree": 0}}, "HSE06 against r²SCAN": {"on_each_member's_sign": {"agree": 2, "disagree": 0}, "on_each_pair's_order": {"agree": 1, "disagree": 0}, "mean_difference": -0.08, "mean_absolute_difference_as_percent_of_the_mean_size": 2.6, "mean_absolute_difference_in_changes_between_members_as_percent_of_their_mean_size": 6.8}, "DD-RSH-CAM against r²SCAN": {"on_each_member's_sign": {"agree": 2, "disagree": 0}, "on_each_pair's_order": {"agree": 1, "disagree": 0}, "mean_difference": 0.07, "mean_absolute_difference_as_percent_of_the_mean_size": 2.3, "mean_absolute_difference_in_changes_between_members_as_percent_of_their_mean_size": 6.8}}}, {"quantity": "formation energy from the elements at 0 K, with the Fermi level in mid-gap, in eV", "methods_and_checks": ["The guest comes from its element at 0 K, and any atom that it replaces returns to its own, so no compound limits their chemical potentials. The Fermi level is in the middle of HSE06's gap, and each method has its own lowest charge there. The elements have r²SCAN's structures and magnetic orders in each method, but for weak moments and moves worth under 0.05 eV, and any change that r²SCAN found in a larger supercell is added in each. Unless it's noted otherwise, the r²SCAN and rev-vdW-DF2 values are VASP's, shifted by our DFT code's difference from it on single points in r²SCAN. The HSE06 value comes from the same code and supercells as its levels, with no dispersion forces. The rev-vdW-DF2 value comes from single points in VASP on r²SCAN's structures and spins, at each charge within 0.5 eV of the lowest in r²SCAN. HSE06's and rev-vdW-DF2's formation energies haven't been checked against measurements."], "members": [{"member": "SiC (F-43m)", "note": "The charge in mid-gap is +2 in r²SCAN, +2 in HSE06, +3 in rev-vdW-DF2.", "r²SCAN": 10.83, "HSE06": 11.13, "rev-vdW-DF2": 10.51}, {"member": "SiC (P6_3mc)", "r²SCAN": 12.27, "HSE06": 12.62, "rev-vdW-DF2": 12.09}, {"member": "C (Fd-3m)", "note": "HSE06 isn't given the part of the larger supercell's change that it has already gained.", "r²SCAN": 24.33, "HSE06": 24.33, "rev-vdW-DF2": 23.36}], "agreement": {"margin": 0.1, "all methods": {"on_each_member's_sign": {"agree": 3, "disagree": 0}, "on_each_pair's_order": {"agree": 3, "disagree": 0}}, "HSE06 against r²SCAN": {"on_each_member's_sign": {"agree": 3, "disagree": 0}, "on_each_pair's_order": {"agree": 3, "disagree": 0}, "mean_difference": 0.217, "mean_absolute_difference_as_percent_of_the_mean_size": 1.4, "mean_absolute_difference_in_changes_between_members_as_percent_of_their_mean_size": 2.6}, "rev-vdW-DF2 against r²SCAN": {"on_each_member's_sign": {"agree": 3, "disagree": 0}, "on_each_pair's_order": {"agree": 3, "disagree": 0}, "mean_difference": -0.49, "mean_absolute_difference_as_percent_of_the_mean_size": 3.1, "mean_absolute_difference_in_changes_between_members_as_percent_of_their_mean_size": 5.9}}}, {"quantity": "the donor level, at which it stops being positive, in eV below the conduction-band bottom", "methods_and_checks": ["Each member is one guest atom in a supercell at one k-point, corrected for the cell's size, and usually by a larger cell in r²SCAN, which in narrow gaps has four. With VASP its structures were searched for in PBEsol and relaxed in r²SCAN, with rVV10 where that is named. The hybrids HSE06 and DD-RSH-CAM, in our DFT code, start mainly from those and from each other's, and r²SCAN's levels are set against HSE06's band edges, so the three aren't independent. Spin–orbit coupling is left out. Where an element has several sites, members may be on different ones. A value that isn't settled is left out, and the members' own records have further doubts. On 104 measured levels r²SCAN was 14% of the gap off on average, which passed our mark. It missed on 3d metals on a site and in Ge. On 105 measured levels HSE06 was 13% of the gap off on average, which passed our mark. It missed on 3d metals on a site, on interstitials and in Ge. On 98 measured levels DD-RSH-CAM was 16% of the gap off on average, which passed our mark. It missed on 3d metals on a site, on interstitials, in Ge, on single acceptors, on interstitial hydrogen and on 3d metals. The tests of the method as it's run here weren't blind: the calculation, and our rules for which values count, were refined after results on those cases had been seen, though nothing was fitted to them. In earlier blind tests against measurement, all three passed our mark on hydrogen and missed it on single donors, and r²SCAN passed it on 3d metals and missed it on single acceptors. A level in the gap is never negative, so the tally of signs says nothing here."], "members": [{"member": "SiC (P6_3mc)", "r²SCAN": 1.03, "HSE06": 1.13, "DD-RSH-CAM": 1.22}, {"member": "C (Fd-3m)", "note": "HSE06 isn't given the part of the larger supercell's change that it has already gained.", "r²SCAN": 3.45, "HSE06": 3.59, "DD-RSH-CAM": 3.64}], "agreement": {"margin": 0.05, "all methods": {"on_each_member's_sign": {"agree": 2, "disagree": 0}, "on_each_pair's_order": {"agree": 1, "disagree": 0}}, "HSE06 against r²SCAN": {"on_each_member's_sign": {"agree": 2, "disagree": 0}, "on_each_pair's_order": {"agree": 1, "disagree": 0}, "mean_difference": 0.12, "mean_absolute_difference_as_percent_of_the_mean_size": 5.4, "mean_absolute_difference_in_changes_between_members_as_percent_of_their_mean_size": 1.7}, "DD-RSH-CAM against r²SCAN": {"on_each_member's_sign": {"agree": 2, "disagree": 0}, "on_each_pair's_order": {"agree": 1, "disagree": 0}, "mean_difference": 0.19, "mean_absolute_difference_as_percent_of_the_mean_size": 8.5, "mean_absolute_difference_in_changes_between_members_as_percent_of_their_mean_size": 0.0}}}]}